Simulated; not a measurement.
{"formula": "Ca4Al6O13", "space_group": "I-43m", "property": "vacancy", "of": {"defect": "O vacancy", "site": ["O", "2a", 0, 0, 0], "charge": 0}, "method": {"name": "r²SCAN supercell, relaxed in a fixed cell", "program": "dft", "known_error": "In 25 pure metals the vacancy's energy was 0.3 eV from the measured one on average and up to 1.1 eV off, and O's in twelve oxides 0.8 eV and up to 1.9; no alloy or metallic compound was checked, and of magnetic compounds only two oxides, whose O vacancies were 0.3 and 0.9 eV too high."}, "notes": ["It is in a supercell of 92 atoms that repeats every 12.4 Å.", "In the compound the chemical potential of O is at most its element's, and wherever it is lower, the vacancy costs less by as much.", "Only the neutral defect was calculated, though in a crystal with a gap a charged one may cost less.", "An element's sites are numbered in the order in which the structure lists them.", "The remaining notes are on the crystal's structure and ground state.", "The gap in r²SCAN is typically 20 to 30% too narrow, by our tests."], "caution": "The crystal's structure or ground state is in some doubt; see the notes after the results.", "structure": {"cell": {"a": 8.795}, "sites": [["Ca", "8c", 0.1538, 0.1538, 0.1538], ["Al", "12d", 0.25, 0.5, 0], ["O", "2a", 0, 0, 0], ["O", "24g", 0.1397, 0.1397, 0.4101]], "relaxed_in": "r²SCAN", "starting_structure": "a calculated one from the Materials Project"}, "values": {"formation_energy_with_its_atom_put_in_its_element_eV": 6.17, "the_same_with_no_atom_moved_eV": 6.43, "element_as": "O₂ molecules", "change_of_net_moment_muB": 0.0}, "ground_state": {"method": "r²SCAN", "program": "dft", "energy_above_hull_meV_per_atom": 38, "magnetic_order": "none"}, "notes_on_the_results": {"notes": ["Of the sites that DFT relaxed, the cheapest is O1.", "Relaxing moves the nearest atoms: 4 Ca by 0.14 Å outwards on average.", "The crystal's gap in r²SCAN is 4.51 eV, and the vacancy leaves 2.0 electrons in it, about 3.3 eV above the valence band.", "A learned potential (PET-OMat) gave DFT its first guesses, and found no other low minimum by pushing the atoms around this vacancy. Also relaxed: O2, 0.36 eV higher (its largest move is O's 0.31 Å, its shortest new contact is Al–Al at 2.71 Å and its highest filled level lies about 2.1 eV above the valence band).", "The remaining notes are on the crystal's structure and ground state.", "Learned potentials relaxed some other structures of this formula and put them higher, and DFT didn't calculate them, so one may still be lower."]}, "run_times": {"this_property": ["The learned potential PET-OMat, relaxations of a supercell with a vacancy (91 atoms, 2 defect positions): 76 s on 16 vCPUs (AMD EPYC).", "r²SCAN relaxation in a fixed cell, 4 runs (2×2×2 k-mesh): from 22 s (91 atoms, 4 steps) to 32 s (91 atoms, 6 steps) on 16 vCPUs (AMD EPYC), summing to 1.8 min.", "r²SCAN single point, 8 runs (91 atoms): from 19 s (16 k-points) to 50 s (2×2×2 k-mesh, spin-polarised) on 16 vCPUs, summing to 4.4 min.", "r²SCAN single point, 3 runs: from 8 s (23 atoms, 32 k-points) to 33 s (91 atoms, 2×2×2 k-mesh) on 4 vCPUs (AMD EPYC), summing to 51 s.", "Together these used 2.0 vCPU-hours.", "Its runs, timed or not, include those on the perfect crystal, but not any shared ones behind its element's energy."]}}